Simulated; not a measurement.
{"formula": "NpHS", "space_group": "P-6m2", "property": "Mössbauer parameters", "of": {"nucleus": "237Np"}, "method": {"name": "r²SCAN", "program": "dft", "known_error": "In our tests its isomer shifts missed 6 measured ones by 6 mm/s on average, of a range of 92."}, "notes": ["The parameters are for atoms at rest. They are calculated with harder PAW data than usual. Velocities are for the γ ray of 59.54 keV. The coupling is eQVzz, for the ground level's tabulated quadrupole moment Q of +3886 mb (Stone, IAEA, INDC(NDS)-0833, 2021).", "The isomer shift is against NpAl₂, from the density at the nucleus by a straight line that is fitted to the measured shifts of 6 sites. So few sites, of which only one is in a metal, make the known error itself unsure. The one of Np(VI) was missed by 16 mm/s when it was left out of the fit. We haven't compared this nucleus's calculated couplings with measured ones.", "Spin–orbit coupling is left out, which can move the gradients at and beside Np. In our tests it moved some heavy elements' by next to nothing, and Bi's in Bi₂Se₃ by over half.", "The gradients are those of the magnetic state, whose order, uneven filling of the orbitals or slight distortion can give a site a gradient or an asymmetry that the structure's symmetry forbids.", "The remaining notes are on the crystal's structure and ground state.", "A partly filled 5f shell has several states in r²SCAN, and a calculation can end in one that is up to 0.1 eV per atom above the lowest, with another gap and another ranking of the magnetic orders.", "The ground state's moments on neptunium are the spins alone, without the orbital moments that spin–orbit coupling brings. The real moments on neptunium, and their order, may be quite different, or they may vanish.", "r²SCAN puts the filled 5f levels of neptunium too high and the empty ones too low, so the real gap may be much wider than r²SCAN's.", "With spin–orbit coupling a gap in r²SCAN is usually too narrow, so it needn't be nearer the real one than the gap without.", "r²SCAN can choose the wrong magnetic order, or give one to a crystal that really has none."], "caution": "The crystal's structure or ground state is in some doubt; see the notes after the results.", "values": {"sites": {"Np": {"isomer_shift_mm_per_s": 23, "quadrupole_coupling_mm_per_s": null}}}, "structure": {"cell": {"a": 3.871, "c": 3.837}, "sites": [["Np", "1a", 0, 0, 0], ["H", "1c", "1/3", "2/3", 0], ["S", "1f", "2/3", "1/3", 0.5]], "relaxed_in": "r²SCAN", "starting_structure": "a calculated one, made by putting other elements into a structure from the Materials Project or the Crystallography Open Database and relaxing it with the learned potential PET-OMat"}, "ground_state": {"method": "r²SCAN", "program": "dft", "energy_above_hull_meV_per_atom": 0, "magnetic_order": "antiferromagnetic", "kind_of_order_is_decided_in_this_method": false}, "notes_on_the_results": {"notes": ["At Np the calculation gives a quadrupole coupling eQVzz of +31.91 mm/s, from Vzz = +16.3 along c and η = 0.06, with Vzz in 10²¹ V/m².", "No quadrupole coupling is given as a value, since the f shell may be partly filled, and this calculation can't be relied on for which of its orbitals are filled.", "No hyperfine field is given, since at Np it usually comes mostly from the 5f electrons' orbital moment, which needs spin–orbit coupling.", "The remaining notes are on the crystal's structure and ground state.", "In its magnetic order, a distortion strains the crystal by up to 0.2% and shifts atoms by up to 0.03 Å, which is averaged out in the structure that is given.", "Its orders lie further apart than couplings of spins could put them, mostly by their fillings of the 5f orbitals, so the order is in doubt."]}, "run_times": {"this_property": ["r²SCAN single point with electric field gradients (12 atoms, 200 k-points, spin-polarised, 800 eV cutoff): 5.6 min on 4 vCPUs (Intel Xeon)."]}}